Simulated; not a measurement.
{"material": "amorphous Sb₁₇Ge₅Se₅₈Te₂₀", "nominal_atomic_percent": {"Ge": 5.0, "Sb": 17.0, "Se": 58.0, "Te": 20.0}, "how_its_cells_were_made": "A learned potential (a NEP) cooled 6 melts of about 100 atoms (starting temperature 1200 K) at 0.7 K/ps, under 0.3 GPa, and another, PET-MAD, annealed them. VASP, in r²SCAN+rVV10 without spin, then relaxed each glass's atoms and volume at 0 K. The melts were cooled under a load, which was chosen to bring six trial glasses near their measured densities. So fast a quench leaves more disorder than a real glass has, and the composition may really crystallise or unmix.", "cells": 6, "density": {"method": "The volume that VASP's r²SCAN+rVV10 gave after the learned potential's quench.", "known_error": "It was about 4% under the measured density in 32 chalcogenide glasses and films.", "g_per_cm3": 4.98}, "thermal_conductivity": {"method": "Calculated by the harmonic theory of Allen and Feldman, in r²SCAN+rVV10 without spin, by our plane-wave PAW DFT code. That relaxed each cell's atoms again at its volume, to 0.003 eV/Å, and found its force constants by perturbation theory, at 300 eV and Γ. They were interpolated to 4×4×4 wavevectors, with the long-ranged forces of the Born charges. Those forces are left out in cells 4 and 6, where the filled and empty levels at that k-point, which may be a defect's, lie within 0.5 eV, and the levels there are smeared by 0.05 eV. A mode's diffusivity sums its couplings to the others by the heat flux, and we gave that sum's delta function a Gaussian's standard deviation of 0.31 to 0.33 meV, which is four spacings of the lower half of the modes. The modes have Bose–Einstein statistics, and the structure is frozen at every temperature. Anharmonicity, the long free paths of sound waves, any electrons' heat and a film's interfaces are left out.", "known_error": "It usually reads low, and it failed its check on changes. For about 35 chalcogenide glasses and films at room temperature, it gave a median of about 0.75 of the measured value, and 0.6 to 1.15 for eight in ten. Most bulk selenides read about 0.7, as did Ge₂Sb₂Te₅, the best-measured film, while one laboratory's films and two Te-rich glasses mostly read high. It followed the changes among bulk Ge–Ga–Se glasses, but among like tellurides it did worse than assuming none. Other temperatures are unchecked, and many such glasses soften or crystallise below 600 K.", "numerical_tests": "In tests on about ten chalcogenide cells, another k-point moved the value at 300 K by up to 4%, and the recommended 500 eV by about 1% at most. Leaving out the Born charges' forces lowered it by 2 to 6%. VASP's force constants, with our own sum, gave 7% more in one cell. Twice the atoms moved GeSe₂'s by −1 ± 3%.", "cautions": ["Some of these results are doubtful; see the notes after them."], "at_300_k_w_per_m_k": 0.146, "its_standard_error_over_the_cells": 0.008, "by_cell_at_300_k_w_per_m_k": {"1": 0.129, "2": 0.15, "3": 0.149, "4": 0.126, "5": 0.148, "6": 0.177}, "thermal_diffusivity_at_300_k_mm2_per_s": 0.117, "by_temperature_w_per_m_k": {"100 K": 0.136, "150 K": 0.142, "200 K": 0.145, "250 K": 0.146, "300 K": 0.146, "400 K": 0.147, "500 K": 0.147, "600 K": 0.148}, "notes_on_the_results": {"cautions": ["In cells 1, 3, 5 and 6, some interpolated modes away from Γ are imaginary, and are left out.", "In cell 6, halving or doubling the Gaussian changes the value at 300 K by 13%.", "In cell 6, halving or doubling the Gaussian changes the value at 100 K by 14%."]}}, "minimum_thermal_conductivity": {"method": "Cahill and Pohl's formula, for comparison, with the speeds of sound from Voigt's averages of VASP's r²SCAN+rVV10 elastic constants. For those a learned potential proposed how the ions follow a strain.", "known_error": "It reads high. For about 35 chalcogenides, the value at 300 K was a median 1.3 times the measured one, and 1.1 to 2.1 for eight in ten. Such cells' Young's moduli average about 14% under the measured ones, so the speeds are probably a little low.", "longitudinal_and_transverse_speeds_km_per_s": [2.16, 1.19], "at_300_k_w_per_m_k": 0.25, "at_high_temperature_w_per_m_k": 0.25}, "thermodynamics": {"method": "Our harmonic sums over the same r²SCAN+rVV10 modes of our DFT code, at constant volume.", "known_error": "They weren't checked against measurements. They leave out anharmonicity, expansion, the glass transition and the configurational entropy.", "heat_capacity_j_per_g_k": {"100 K": 0.199, "150 K": 0.228, "200 K": 0.241, "250 K": 0.247, "300 K": 0.251, "400 K": 0.255, "500 K": 0.257, "600 K": 0.258}, "vibrational_entropy_at_300_k_j_per_k_and_mole_of_atoms": 45.7, "zero_point_energy_mev_per_atom": 21.9}, "vibrations": {"method": "Our sums over the same harmonic r²SCAN+rVV10 modes and Allen–Feldman diffusivities of our DFT code, with the cells pooled. A participation ratio is 1 where all atoms share a mode's energy equally.", "known_error": "They weren't checked against measurements. In four cells of various glasses, VASP's wavenumbers agreed within about 5 cm⁻¹ (root mean square). So small a cell describes the lowest band poorly, and overstates a localised mode's participation ratio.", "columns": ["per cent of the modes", "their mean diffusivity in mm²/s", "per cent of the conductivity at 300 K", "their mean participation ratio at Γ", "per cent of the infrared intensity at Γ, by the Born charges of cells 1, 2, 3 and 5"], "by_wavenumber_per_cm": {"0 to 20": [3.6, 0.518, 16.5, 0.42, 1.1], "20 to 40": [10.9, 0.262, 25.3, 0.46, 3.2], "40 to 60": [13.3, 0.183, 21.5, 0.47, 4.8], "60 to 80": [12.8, 0.128, 14.4, 0.44, 6.3], "80 to 100": [11.1, 0.095, 9.2, 0.39, 8.6], "100 to 120": [8.1, 0.061, 4.3, 0.28, 9.0], "120 to 140": [4.3, 0.034, 1.3, 0.15, 7.4], "140 to 160": [3.6, 0.037, 1.1, 0.09, 10.3], "160 to 180": [5.3, 0.039, 1.7, 0.12, 14.4], "180 to 200": [8.2, 0.036, 2.4, 0.17, 11.7], "200 to 220": [8.2, 0.027, 1.8, 0.16, 8.2], "220 to 240": [3.9, 0.007, 0.2, 0.05, 3.1], "240 to 260": [2.3, 0.005, 0.1, 0.04, 3.3], "260 to 280": [2.2, 0.004, 0.1, 0.04, 4.0], "280 to 300": [1.7, 0.002, 0.0, 0.03, 2.8], "300 to 320": [0.4, 0.004, 0.0, 0.03, 1.9]}}, "run_times": ["r²SCAN+rVV10 relaxation, perturbation theory with a field and Allen–Feldman sums in our DFT code, 4 runs (98 to 102 atoms): 1,180 to 3,255 s each on 16 vCPUs (AMD EPYC).", "r²SCAN+rVV10 relaxation, perturbation theory and Allen–Feldman sums in our DFT code, 2 runs (102 atoms): 3,071 to 3,257 s each on 16 vCPUs (AMD EPYC)."]}